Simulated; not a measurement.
{"formula": "MoS2", "space_group": "P6_3/mmc", "property": "point defect", "of": {"defect": "Ni on Mo's site"}, "method": {"name": "HSE06 supercell at one k-point, with the atoms relaxed from where r²SCAN+rVV10 left them after a search in PBEsol, and corrected for its size, with r²SCAN+rVV10's changes of energy in a larger supercell of 114 atoms", "program": "VASP 6.6.1, with our DFT code for the band gap and the permittivities, and pydefect 0.10.1 for the correction", "known_error": "Twelve levels of V to Ni in five semiconductors, none an oxide or halide, lay 0.2 eV too near the valence band on average and up to 0.75; those tests had no larger supercell and no relaxation in the hybrid."}, "notes": ["Charges from +2 to −4 were calculated, in a supercell of 54 atoms whose images lie 9.5 Å apart. There, at one mean-value k-point, away from Γ, VASP relaxed 42 defect structures with PBEsol, and then, with r²SCAN+rVV10, the best at each charge that the defect held. A relaxation stops, often at its first step in the second functional, once it is predicted to gain under 4 meV more in the first or 8 meV in the second, and that gain is counted. One that runs out of steps may have up to 50 meV left. The size correction (after Kumagai and Oba) uses a static permittivity of 5.8 to 14.8 by axis."], "caution": "Some of these results are doubtful; see the notes after them.", "structure": {"cell": {"a": 3.173, "c": 12.435}, "sites": [["Mo", "2c", "1/3", "2/3", 0.25], ["S", "4f", "1/3", "2/3", 0.6249]], "relaxed_in": "r²SCAN+rVV10", "starting_structure": "a measured one from the Crystallography Open Database"}, "values": {"stable_charges": null, "transition_levels": null}, "ground_state": {"method": "r²SCAN+rVV10", "program": "our DFT code", "energy_above_hull_meV_per_atom": 0, "magnetic_order": "none"}, "notes_on_the_results": {"notes": ["VASP then relaxed the perfect cell and seven of the defect's structures in HSE06, on the same lattice but without dispersion forces. The perfect cell's atoms moved by up to 0.02 Å, which gained 0.19 eV, and the defect's structures were given the same moves beforehand. The valence-band top is the perfect cell's highest level, moved by r²SCAN's step from its k-point to the true top. The gap of 1.45 eV is HSE06's by our DFT code on r²SCAN's structure, less the 0.02 eV by which relaxing narrowed it at the cell's k-point.", "With r²SCAN+rVV10, VASP also relaxed the states that are stable or nearly so in a larger supercell, of 114 atoms whose images lie 13.8 Å apart, and corrected them likewise. That changed their energies by +0.25 eV at +1, +0.19 eV at 0, +0.13 eV at −1, +0.15 eV at −2 and +0.32 eV at −3. HSE06 wasn't run in that cell, and its energies at those charges are given the same changes.", "Its levels in HSE06 aren't settled, since not every run finished soundly.", "Counting from the valence-band top, the study from r²SCAN+rVV10's energies, in HSE06's gap of 1.47 eV on r²SCAN's structure, has (+1/0) at 0.03 eV; (0/−1) at 0.59 eV; (−1/−2) at 1.24 eV.", "These further numbers aren't settled. By HSE06's own states, at +2, +1, 0, −1, −2 and −3, (0/−1) lies 0.50 eV above the valence-band top, and (−1/−2) lies 0.14 eV below the conduction-band bottom.", "The remaining notes are on the crystal's structure and ground state.", "At its size, the gap in r²SCAN+rVV10 is typically 20 to 40% too narrow, by our tests, and can be under half the real one."]}, "run_times": {"this_property": ["Our DFT code, r²SCAN single point, 2 runs (6 atoms): 4 s (98 k-points) and 9 s (432 k-points) on 4 vCPUs (Intel Xeon).", "Our DFT code, r²SCAN single point with band energies, 4 runs (6 atoms): from 7 s (98 k-points, bands at 8 k-points) to 11 s (98 k-points, bands at 79 k-points) on 4 vCPUs (Intel Xeon), summing to 34 s.", "Our DFT code, HSE06 single point with band energies (6 atoms, 243 k-points, bands at 4 k-points): 47 s on 16 vCPUs (Intel Xeon).", "Our DFT code, r²SCAN DFPT Γ-point phonons, permittivity and Born charges with their ground state (6 atoms, 243 k-points, 243-point k-mesh for the density and further k-points of its own for the field's response): 12 s on 16 vCPUs (Intel Xeon).", "pydefect, finite-size charge corrections, 59 runs: 2 to 4 s each on 4 vCPUs, summing to 2.5 min.", "Its runs, timed or not, include those on the perfect crystal, and the semilocal search for the defect's structures."]}}